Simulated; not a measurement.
{"material": "amorphous SiO₂/largely crystalline HfO₂ with an oxide layer of 75% Lu and 25% Dy", "family": "dipole layers between amorphous silica and largely crystalline hafnia", "design": {"dopant": "Dy", "codopant": "Lu", "share": 75}, "added_cations_1e14_per_cm2": {"Dy": 1.81, "Lu": 5.44}, "method": "Learned potentials made this structure. NEP89 quenched the two films, and PET-MAD relaxed them, and then, with every mass set to 25 u, melted the middle of the stack at 5000 K, held it at 3200 K for 4.5 ps, cooled it to 1400 K in 9 ps and then to 100 K, and relaxed it. r²SCAN in our DFT code at 500 eV (PAW, Γ point, dipole correction) then relaxed it for up to 12 steps, towards 0.12 eV/Å. Atoms tagged 0 stayed where the potentials put them, and those tagged 2 moved as one body. The undoped stacks' and crystalline oxides' values were calculated beforehand in our DFT code, with the same PAW files. A threshold shift is the vacuum step of a blank, which is the same stack with a layer of HfO₂, less this stack's. The learned potential is poor for open 4f shells, so it melted Y in place of Dy, and only the DFT relaxation tells the two apart. There Dy is trivalent, with its 4f electrons held in the core, so their levels are left out of the gap.", "check_against_measurements": "This method missed its check: for six elements, differences between mean shifts were 0.32 V off, where 0.25 was allowed and predicting no change gives 0.44. That supports a large change's direction, and not its size. The other quantities are unchecked. Measured with Dy alone, in other stacks: about −0.25 V from a 1 nm cap, of which an unknown share reached the interface (Van Elshocht et al., Journal of Vacuum Science and Technology B 27, 209, 2009). No measured shift was compared for Lu.", "limits": "There is no silicon channel, gate metal or fixed charge, and the layer was put at the interface by hand. The potentials have no explicit long-range electrostatics. PET-MAD's energies favour large dipoles more than r²SCAN's do, so it probably exaggerates differences between layers. The slab's free faces can set its gap. The melt's height is fixed by an assumed volume for each oxide, which the added thickness mostly repeats.", "note": "This is one small glass. Its step scatters from glass to glass by 0.6 to 1.2 V, depending on the layer, so only the mean of many is a prediction. A state's shares are as our DFT code divides it among the atoms, and another division would give other shares.", "caution": "Some of these results are doubtful; see the notes after them.", "zero_of_the_shifts": "The blank only adds HfO₂ to HfO₂, which should shift nothing, yet its vacuum step lies 0.26 ± 0.05 V from that of the stack with no layer, for an unknown cause. So the zero of these shifts is unsure by about that much, and those from the blank were mostly more negative than the measured ones.", "threshold_shift_of_all_cells_V": {"mean": -0.384, "standard_error": 0.072, "cells": 127, "mean_from_the_stack_with_no_layer": -0.117}, "r2SCAN": {"vacuum_step_hafnia_less_silica_eV": -1.8, "slab_gap_eV": 3.554, "highest_filled_state_shares": {"O": 0.93, "Si": 0.03, "Hf": 0.0, "Lu": 0.04, "Dy": 0.0}, "lowest_empty_state_shares": {"O": 0.46, "Si": 0.01, "Hf": 0.48, "Lu": 0.05, "Dy": 0.01}, "threshold_shift_V": 0.831, "largest_force_left_eV_per_angstrom": 0.178, "dopants": {"Dy": {"effective_coordination_number": 4.87, "oxygen_bond_angstrom": 2.247, "share_of_its_oxygens_on_Si": 0.22, "share_of_its_oxygens_on_Hf": 0.67}, "Lu": {"effective_coordination_number": 5.15, "oxygen_bond_angstrom": 2.225, "share_of_its_oxygens_on_Si": 0.59, "share_of_its_oxygens_on_Hf": 0.48}}, "Si_O_Si_bridges": 40, "oxygens_on_one_Si": 16, "O_O_bonds": 0}, "structure_from_the_learned_potentials": {"cell_angstrom": [10.5, 10.5, 29.0], "elements": "O O O Si O O Si O O Si Si Si O O Si Si O Si O Si O Si Si Si O O Si O Si O O O Si Si O O Si O O Si O O Si O O O O O O O O O O Si O Si Si O O Si O O O O O O O O Si O O O O Hf Hf O O O O O O O O Hf Hf O O Hf O O O Hf O O O O Hf Hf O O O O Hf O Hf O O O Hf O Hf Hf O O O O O Hf Hf Hf O O O Hf Hf O O Hf O Hf O O O Hf O Hf O O O O Hf O Hf O O O O Lu Lu Lu O Lu Lu Lu O O Dy O O O Dy O O O", "tags": "01101111001111000100001000001101110101111011110100001100111001111000101021211221222121121211111111222211122221221211122112212211122222112112221111111111111111111111", "positions_angstrom": [[9.99, 1.163, 5.283], [6.743, 1.193, 11.052], [4.133, 3.865, 15.191], [6.334, 0.602, 7.073], [10.315, 8.486, 9.248], [7.459, 7.191, 12.231], [9.898, 4.054, 10.403], [1.637, 9.63, 11.14], [8.33, 4.993, 7.775], [7.31, 4.896, 9.039], [10.393, 1.396, 9.092], [5.1, 8.791, 9.872], [9.796, 9.008, 11.87], [0.008, 2.546, 10.263], [10.016, 8.405, 7.663], [2.273, 7.023, 6.893], [2.165, 5.665, 5.995], [6.209, 6.599, 11.43], [5.89, 4.426, 8.359], [10.462, 2.546, 6.072], [2.137, 4.033, 8.064], [7.879, 7.685, 5.849], [3.169, 3.172, 11.34], [8.198, 4.75, 6.158], [9.816, 9.944, 7.162], [5.176, 10.099, 6.521], [4.969, 8.501, 6.743], [7.59, 0.715, 6.054], [5.694, 1.668, 12.236], [6.89, 6.108, 9.981], [8.616, 7.689, 7.287], [5.59, 5.44, 12.366], [3.346, 0.159, 13.904], [0.406, 8.539, 10.776], [2.608, 6.528, 8.418], [8.313, 3.938, 9.935], [9.007, 10.452, 5.838], [0.408, 5.067, 9.603], [2.956, 4.478, 10.374], [7.436, 0.163, 9.973], [2.731, 1.699, 10.751], [3.49, 7.952, 6.298], [3.99, 0.435, 16.812], [0.774, 7.073, 11.26], [9.028, 0.602, 9.711], [4.754, 2.863, 11.66], [8.546, 9.016, 5.086], [8.457, 5.996, 16.693], [6.987, 0.029, 8.438], [0.841, 7.789, 6.942], [8.214, 6.169, 5.316], [1.482, 3.083, 5.711], [6.682, 2.397, 13.309], [4.359, 4.87, 16.45], [6.249, 7.796, 6.005], [5.566, 3.624, 6.96], [2.021, 5.145, 9.216], [4.952, 7.57, 10.925], [1.266, 0.492, 9.076], [2.477, 4.132, 6.479], [10.492, 2.224, 7.655], [9.749, 4.437, 11.98], [6.6, 9.307, 10.388], [3.892, 9.96, 9.91], [4.675, 0.54, 12.972], [5.664, 2.043, 7.273], [4.088, 3.887, 6.332], [4.992, 8.235, 8.332], [2.446, 0.211, 10.202], [6.736, 4.058, 5.912], [4.172, 9.329, 16.723], [9.41, 3.754, 5.728], [3.686, 0.571, 21.9], [9.213, 0.395, 19.764], [2.274, 5.828, 22.385], [5.458, 0.947, 17.286], [2.623, 9.439, 20.337], [8.894, 2.329, 23.865], [8.896, 9.325, 23.866], [2.597, 5.78, 20.222], [1.158, 0.578, 22.1], [6.41, 4.079, 22.1], [0.837, 9.329, 23.912], [3.961, 4.106, 19.681], [10.19, 0.577, 23.492], [9.992, 7.492, 14.172], [2.407, 7.625, 18.369], [2.275, 9.328, 22.386], [3.106, 5.868, 16.623], [8.895, 5.829, 23.867], [7.798, 2.37, 20.127], [9.155, 4.142, 19.815], [10.454, 0.938, 18.05], [7.798, 9.376, 20.377], [10.441, 3.934, 18.035], [2.927, 0.923, 17.982], [3.737, 7.715, 19.799], [6.733, 2.266, 18.329], [8.938, 7.572, 21.908], [3.644, 9.326, 23.858], [8.938, 0.573, 21.909], [0.836, 2.329, 23.913], [9.493, 7.67, 16.004], [4.985, 9.346, 19.378], [6.671, 5.794, 18.035], [6.41, 0.58, 22.1], [3.685, 4.075, 21.902], [1.157, 4.078, 22.097], [4.938, 7.578, 23.487], [2.461, 3.975, 18.351], [7.526, 9.329, 22.393], [2.273, 2.329, 22.385], [10.061, 9.112, 19.333], [6.084, 2.328, 23.914], [7.772, 5.731, 20.237], [9.615, 0.746, 14.095], [8.133, 4.334, 14.505], [4.937, 0.577, 23.486], [10.19, 4.077, 23.491], [9.077, 4.062, 16.291], [10.341, 2.386, 20.17], [1.16, 7.577, 22.099], [6.411, 7.579, 22.102], [1.172, 2.338, 18.716], [4.938, 4.078, 23.486], [6.085, 5.828, 23.914], [7.77, 0.486, 18.317], [8.849, 7.655, 19.845], [7.33, 7.619, 18.43], [7.525, 2.329, 22.392], [3.643, 2.326, 23.856], [3.645, 5.829, 23.857], [0.838, 5.827, 23.912], [10.19, 7.577, 23.491], [5.75, 5.728, 16.145], [1.41, 5.804, 18.358], [3.687, 7.574, 21.901], [5.094, 2.281, 19.678], [0.601, 6.691, 16.756], [8.935, 4.076, 21.909], [7.525, 5.829, 22.394], [6.084, 9.33, 23.913], [3.871, 0.516, 19.853], [10.262, 6.007, 19.574], [2.568, 2.246, 20.261], [2.846, 9.154, 14.216], [2.397, 3.539, 12.69], [0.47, 9.687, 13.595], [6.438, 9.408, 17.678], [2.358, 8.082, 16.212], [7.756, 4.1, 18.25], [9.45, 6.7, 12.355], [6.029, 4.38, 14.02], [2.157, 2.871, 14.538], [0.431, 9.272, 15.867], [0.097, 3.271, 15.146], [9.03, 2.721, 13.344], [5.012, 6.046, 19.317], [1.969, 0.934, 13.497], [5.046, 4.029, 17.776], [9.276, 0.468, 16.254], [3.567, 1.034, 15.356], [8.027, 2.368, 16.511], [8.083, 9.131, 16.247]]}, "structure_after_r2SCAN": {"cell_angstrom": [10.5, 10.5, 29.0], "elements": "O O O Si O O Si O O Si Si Si O O Si Si O Si O Si O Si Si Si O O Si O Si O O O Si Si O O Si O O Si O O Si O O O O O O O O O O Si O Si Si O O Si O O O O O O O O Si O O O O Hf Hf O O O O O O O O Hf Hf O O Hf O O O Hf O O O O Hf Hf O O O O Hf O Hf O O O Hf O Hf Hf O O O O O Hf Hf Hf O O O Hf Hf O O Hf O Hf O O O Hf O Hf O O O O Hf O Hf O O O O Lu Lu Lu O Lu Lu Lu O O Dy O O O Dy O O O", "tags": "01101111001111000100001000001101110101111011110100001100111001111000101021211221222121121211111111222211122221221211122112212211122222112112221111111111111111111111", "positions_angstrom": [[9.99, 1.163, 5.283], [7.083, 1.278, 11.047], [4.664, 4.257, 15.104], [6.334, 0.602, 7.073], [10.346, 8.479, 9.239], [7.39, 6.775, 12.43], [9.938, 4.089, 10.327], [1.63, 9.698, 11.145], [8.33, 4.993, 7.775], [7.31, 4.896, 9.039], [10.457, 1.398, 9.073], [5.161, 8.834, 9.863], [9.781, 9.038, 11.84], [0.016, 2.564, 10.236], [10.016, 8.405, 7.663], [2.273, 7.023, 6.893], [2.165, 5.665, 5.995], [6.145, 6.514, 11.372], [5.89, 4.426, 8.359], [10.462, 2.546, 6.072], [2.137, 4.033, 8.064], [7.879, 7.685, 5.849], [3.411, 3.226, 11.202], [8.198, 4.75, 6.158], [9.816, 9.944, 7.162], [5.176, 10.099, 6.521], [4.969, 8.501, 6.743], [7.59, 0.715, 6.054], [5.994, 1.959, 12.065], [6.92, 6.158, 9.948], [8.616, 7.689, 7.287], [5.383, 5.351, 12.157], [3.783, 0.394, 13.822], [0.396, 8.551, 10.77], [2.608, 6.528, 8.418], [8.328, 3.978, 9.955], [9.007, 10.452, 5.838], [0.414, 5.112, 9.523], [3.004, 4.529, 10.312], [7.55, 0.174, 9.941], [2.797, 1.757, 10.742], [3.49, 7.952, 6.298], [4.581, 0.826, 16.687], [0.795, 7.099, 11.284], [9.136, 0.537, 9.616], [5.008, 2.874, 11.18], [8.546, 9.016, 5.086], [9.059, 6.372, 16.593], [6.987, 0.029, 8.438], [0.841, 7.789, 6.942], [8.214, 6.169, 5.316], [1.482, 3.083, 5.711], [6.926, 2.866, 13.077], [4.951, 5.274, 16.332], [6.249, 7.796, 6.005], [5.566, 3.624, 6.96], [2.033, 5.163, 9.189], [5.015, 7.632, 10.941], [1.352, 0.529, 9.056], [2.477, 4.132, 6.479], [10.492, 2.224, 7.655], [9.906, 4.508, 11.894], [6.66, 9.359, 10.407], [3.938, 9.983, 9.932], [5.054, 0.858, 12.884], [5.664, 2.043, 7.273], [4.088, 3.887, 6.332], [4.992, 8.235, 8.332], [2.509, 0.265, 10.201], [6.736, 4.058, 5.912], [4.795, 9.722, 16.63], [9.41, 3.754, 5.728], [4.411, 1.02, 21.748], [9.853, 0.832, 19.58], [2.998, 6.277, 22.233], [6.049, 1.379, 17.112], [3.3, 9.891, 20.19], [9.619, 2.778, 23.713], [9.621, 9.774, 23.714], [3.276, 6.215, 20.083], [1.883, 1.027, 21.948], [7.134, 4.528, 21.948], [1.561, 9.778, 23.76], [4.587, 4.525, 19.534], [10.915, 1.026, 23.34], [10.319, 7.759, 14.113], [3.038, 8.068, 18.256], [2.999, 9.777, 22.233], [3.737, 6.313, 16.532], [9.62, 6.278, 23.715], [8.488, 2.774, 19.96], [9.806, 4.566, 19.641], [11.076, 1.395, 17.901], [8.495, 9.824, 20.231], [11.045, 4.356, 17.887], [3.546, 1.342, 17.861], [4.409, 8.157, 19.643], [7.351, 2.672, 18.17], [9.662, 8.021, 21.756], [4.369, 9.775, 23.706], [9.663, 1.022, 21.757], [1.561, 2.778, 23.761], [10.058, 8.07, 15.965], [5.661, 9.792, 19.25], [7.31, 6.203, 17.881], [7.135, 1.029, 21.948], [4.41, 4.524, 21.75], [1.882, 4.527, 21.945], [5.663, 8.027, 23.335], [3.082, 4.414, 18.211], [8.251, 9.778, 22.241], [2.997, 2.778, 22.232], [10.655, 9.525, 19.027], [6.809, 2.777, 23.761], [8.432, 6.15, 20.064], [9.949, 0.986, 13.912], [8.699, 4.778, 14.331], [5.662, 1.026, 23.333], [10.915, 4.526, 23.339], [9.635, 4.419, 16.127], [11.028, 2.833, 20.043], [1.884, 8.026, 21.947], [7.136, 8.028, 21.95], [1.81, 2.781, 18.574], [5.663, 4.527, 23.334], [6.809, 6.276, 23.762], [8.394, 0.91, 18.14], [9.491, 8.092, 19.671], [7.956, 8.047, 18.276], [8.249, 2.778, 22.24], [4.368, 2.775, 23.703], [4.37, 6.278, 23.705], [1.562, 6.276, 23.76], [10.915, 8.026, 23.339], [6.342, 6.122, 15.989], [2.052, 6.251, 18.23], [4.412, 8.023, 21.748], [5.769, 2.702, 19.535], [1.222, 7.107, 16.632], [9.66, 4.525, 21.757], [8.25, 6.278, 22.242], [6.809, 9.779, 23.761], [4.547, 0.953, 19.706], [10.907, 6.444, 19.439], [3.256, 2.711, 20.109], [3.508, 9.356, 14.144], [2.875, 3.623, 12.645], [0.717, 9.906, 13.396], [7.046, 9.827, 17.49], [2.954, 8.454, 16.07], [8.372, 4.476, 18.087], [9.553, 6.701, 12.493], [6.498, 4.95, 13.835], [2.656, 3.081, 14.508], [0.968, 9.642, 15.655], [0.602, 3.453, 15.111], [9.211, 2.912, 13.265], [5.663, 6.514, 19.156], [2.342, 1.068, 13.502], [5.655, 4.458, 17.658], [9.896, 0.869, 16.11], [4.053, 1.342, 15.24], [8.554, 2.749, 16.265], [8.678, 9.555, 16.108]]}, "notes_on_the_results": {"known_limit": "Where our DFT code holds a lanthanide's 4f shell in the core, it uses pslibrary's PAW files with an added f projector. That projector was set by agreement with VASP, so a repeat in VASP isn't wholly independent. "}, "run_times": ["melt and quench of 2 cells with the learned potential PET-MAD, 64 runs (164 atoms): 2,667 to 5,602 s each on 4 vCPUs (AMD EPYC, Intel Xeon).", "r²SCAN relaxation in our DFT code, 127 runs (164 atoms): 112 to 2,844 s each on 16 vCPUs (AMD EPYC, Intel Xeon).", "HSE06 single point in our DFT code, 4 runs (164 atoms): 563 to 2,771 s each on 16 vCPUs (AMD EPYC, Intel Xeon)."]}